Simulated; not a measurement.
{"formula": "NdRuSi", "space_group": "P4/nmm", "property": "plasma frequency and Fermi velocity", "method": {"name": "r²SCAN", "program": "Our DFT code and BoltzTraP2 26.3.1", "known_error": "In our tests on 28 metals, its plasma frequencies missed the measured ones by 13% in the median and were mostly too high, most of all in the magnets Fe and FeSn, at 1.7 and 2.6 times the measured."}, "notes": ["BoltzTraP2 interpolated the bands from 168 irreducible k-points. The sums over the Fermi surface are at 300 K, without spin–orbit coupling. The plasma frequency is Drude's, unscreened. All electrons are taken to have one mean free path λ, which isn't calculated. Correlations that make electrons heavier are left out.", "The remaining notes are on the crystal's structure and ground state.", "Nd is calculated as trivalent, with its 4f electrons held in the core, so their moment and levels are left out. Its PAW file is pslibrary's, regenerated with an added f projector that was set by agreement with VASP."], "structure": {"origin_choice": 2, "cell": {"a": 4.218, "c": 6.95}, "sites": [["Nd", "2c", 0.25, 0.25, 0.3185], ["Ru", "2a", 0.75, 0.25, 0], ["Si", "2c", 0.25, 0.25, 0.8291]], "relaxed_in": "r²SCAN", "starting_structure": "a measured one from the Crystallography Open Database"}, "values": {"plasma_frequency_eV": 3.5, "rms_fermi_velocity_1e5_m_per_s": 3.74, "resistivity_times_mean_free_path_1e-16_ohm_m2": 16.0, "lowest_plasma_frequency_eV": 3.28, "highest_plasma_frequency_eV": 3.9, "resistivity_times_mean_free_path_along_best_axis_1e-16_ohm_m2": 13.2, "resistivity_times_mean_free_path_along_worst_axis_1e-16_ohm_m2": 18.0}, "ground_state": {"method": "r²SCAN", "program": "our DFT code", "energy_above_hull_meV_per_atom": 0, "magnetic_order_without_4f_moments": "none"}, "notes_on_the_results": {"notes": ["The plasma frequency is 3.28 eV in the ab plane and 3.90 along c, with a root mean square of 3.50.", "The resistivity times λ is 18.0 × 10⁻¹⁶ Ω m² in the ab plane and 13.2 along c, with a harmonic mean of 16.0."]}, "run_times": {"this_property": ["Our DFT code, r²SCAN single point with band energies, 2 runs (6 atoms, 384 k-points): 10 s (bands at 72 k-points) and 13 s (bands at 168 k-points) on 4 vCPUs (AMD EPYC).", "Our DFT code, r²SCAN single point with band energies (6 atoms, 384 k-points, bands at 320 k-points): 9 s on 16 vCPUs (AMD EPYC).", "BoltzTraP2, band interpolation and Boltzmann transport, 2 runs (6 atoms, 8 bands): 3 s (72 irreducible k-points) and 3 s (168 irreducible k-points) on 4 vCPUs (Intel Xeon).", "Together these used 4.3 vCPU-minutes."]}}